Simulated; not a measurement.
{"formula": "Mg6CrVO8", "space_group": "P4/mmm", "property": "optical response and colour of a metal", "method": {"name": "r²SCAN+U (U = 1 eV on Cr and 1 eV on V)", "program": "dft", "known_error": "In our tests on 21 metals, its reflectance near 633 nm missed the measured one by 4 percentage points in the median, but by 19 to 28 in copper, TiN and AuAl₂, and in an earlier test by 38 in VN."}, "notes": ["The spectrum is that of independent particles, without local fields or spin–orbit coupling. The free electrons' damping isn't calculated, but taken as 0.1 eV. The transitions between bands are smeared by 0.1 eV, and their lifetimes, which would smooth peaks and dips, are left out.", "A reflectance is a flat surface's at normal incidence, and the colour is that of its mirror reflection in daylight. They and ε are means over polarisations. The film is free-standing and has that mean ε, and the sunlight is AM1.5G. The sphere is far smaller than the wavelength, and a value for a range is a mean over photon energy.", "These are the figures of the magnetic order that is given, and can change much with that order. The plasma energy and colour can be far off if the moments are false.", "The lowest plasmon is taken as the first energy at which ε₁ rises through zero with an ε₂ under 2, or under 5 if that zero is sharp. The strongest peak of energy loss can lie far higher.", "The remaining notes are on the crystal's structure and ground state.", "r²SCAN+U can choose the wrong magnetic order, or give one to a crystal that really has none."], "caution": "The crystal's structure or ground state is in some doubt; see the notes after the results.", "structure": {"cell": {"a": 4.254, "c": 8.456}, "sites": [["Mg", "1a", 0, 0, 0], ["Mg", "1c", 0.5, 0.5, 0], ["Mg", "4i", 0, 0.5, 0.2488], ["Cr", "1b", 0, 0, 0.5], ["V", "1d", 0.5, 0.5, 0.5], ["O", "2e", 0, 0.5, 0.5], ["O", "2f", 0, 0.5, 0], ["O", "2g", 0, 0, 0.2459], ["O", "2h", 0.5, 0.5, 0.2454]], "relaxed_in": "r²SCAN+U (U = 1 eV on Cr and 1 eV on V)", "starting_structure": "a calculated one from the Materials Project"}, "values": {"unscreened_plasma_energy_of_free_electrons_eV": 1.68, "least_unscreened_plasma_energy_over_polarisations_eV": 0.2, "polarisation_of_plasmon_and_onset": "across c", "lowest_plasmon_eV": 1.34, "interband_onset_eV": null, "width_of_clear_window_above_plasmon_eV": 2.92, "reflectance_percent": {"450 nm": 8, "550 nm": 7, "633 nm": 6, "650 nm": 6}, "permittivity_at_633_nm": {"ε1": 2.7, "ε2": 0.17}, "interband_ε2": {"0.5 eV": 2.4, "0.75 eV": 2.7, "1 eV": 0.95, "1.25 eV": 0.28, "1.5 eV": 0.06, "2 eV": 0.13, "3 eV": 0.18, "5 eV": 0.28}, "colour_CIELAB": {"L*": 31, "a*": -2, "b*": -5, "C*": 5}, "sunlight_absorbed_by_an_opaque_piece_percent": 83, "daylight_through_a_10_nm_film_percent": 97, "width_of_hyperbolic_range_eV": 0.46, "absorption_of_a_small_sphere_in_water_um2_per_um3": {"400 to 700 nm": 1.1, "700 to 1350 nm": 9.3}, "mean_interband_ε2_from_800_to_2500_nm": 1.2}, "ground_state": {"method": "r²SCAN+U", "program": "dft", "energy_above_hull_meV_per_atom": 79, "magnetic_order": "ferrimagnetic", "kind_of_order_is_decided_in_this_method": false}, "notes_on_the_results": {"notes": ["The free electrons' plasma energy is 1.68 eV (2.1 across c and 0.2 along c). The plasmon is given for light polarised across c, where the crystal conducts best. With the transitions between bands, the lowest plasmon lies at 1.34 eV, where that polarisation's ε₁ rises through zero and ε₂, with the free electrons' part, is 0.42. By axis, the lowest plasmons are: 1.34 eV across c and none under 8 eV along c.", "Up to 8 eV, the mean ε₂ of the transitions between bands has local peaks of 1.7 at 4.4 eV and 1.5 at 5.5 eV. For light polarised across c, the ε₂ of the transitions between bands is already over 1 at 0.3 eV, the lowest energy that is looked at, so no onset is given. But it falls under 1 higher up. Counting only energies below 5 eV, it stays there longest from 1.09 eV, and that stretch ends at 4.26 eV. It stays under 1 from the plasmon up to 4.26 eV, which is a clear window of 2.92 eV.", "At 633 nm, depending on the polarisation, it reflects 4% across c and 10% along c, a contrast of 6 points.", "Between 0.5 and 5 eV, a small sphere of it in water absorbs with its most prominent peak at 0.99 eV, where its cross-section for each volume is 32 μm² per μm³ and ε is −2.8 + 1.9i for the polarisation that absorbs most. The sphere's plasmon needs ε₁ near −3.5 and a small ε₂.", "From 0.77 eV to 1.23 eV the crystal is hyperbolic: ε₁ is negative for one polarisation and positive for another, and in both larger in size than ε₂. The loss matters least at 1.00 eV, where ε is −2.7 + 1.8i across c and 3.5 + 0.01i along c. Its lower end is set by the negative ε₁, and just beyond it ε is −4.9 + 4.9i across c. Its upper end is set by the negative ε₁, and just beyond it ε is −0.64 + 0.66i across c. The next widest such range is from 0.30 to 0.71 eV.", "The remaining notes are on the crystal's structure and ground state.", "The lowest calculated mixture of competing phases rests on the fitted energy of Cr, with which that metal's compounds are usually off by 0.1 eV for each of its atoms, and seldom by over 0.3. Alloys and other metal-rich compounds of Cr are left out in r²SCAN+U, and one of them might lower the mixture.", "The magnetic order is undecided, since the lowest states are too close to rank with confidence.", "The Cr ions lie on a symmetry axis and, by a rough count from the net moment, may have their d level partly filled, and no run started from a Jahn–Teller distortion that alternates from ion to ion. So r²SCAN+U could have missed a gap that needs such a distortion, or an order of the orbitals or charges.", "The crystal comes out as a metal with its U, which suits insulators: a U favours moments, and an order of charges or orbitals that would open a gap can be missed."]}, "run_times": {"this_property": ["r²SCAN+U single point with independent-particle optics (16 atoms, 1,352 k-points, 676-point k-mesh for the optics, 132 bands, k·p interpolation between the k-points, spin-polarised): 76 s on 16 vCPUs (AMD EPYC)."]}}